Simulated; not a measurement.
{"formula": "C6H18CoHgN4Sb2Se5", "space_group": "P-1", "property": "electric field gradients and quadrupole couplings", "method": {"name": "r²SCAN+rVV10", "program": "dft", "known_error": "These runs use the DFT code's usual PAW data, as the ground state did."}, "notes": ["The gradients are for atoms at rest. Vzz is the tensor's principal value of largest size. A coupling is the size of eQVzz/h, for the isotope's tabulated quadrupole moment Q (Stone, IAEA, INDC(NDS)-0833, 2021). A site's number counts its element's sites in the structure's order.", "Spin–orbit coupling is left out, which can move the gradients at and beside Hg and Sb. In our tests it moved some heavy elements' by next to nothing, and Bi's in Bi₂Se₃ by over half.", "We haven't compared a gradient at Hg with measurement, so the known error doesn't cover it.", "The gradients are those of the magnetic state, whose order, uneven filling of the orbitals or slight distortion can give a site a gradient or an asymmetry that the structure's symmetry forbids. Where it makes a site's atoms differ, the largest is given. An NQR line leaves out the hyperfine field of that order, which would split it.", "Our tests had no ²H, and no ¹⁴N in a molecule. Where water or a CH₃, NH₃ or NH₄ group turns, a measured coupling is an average, and can be far smaller.", "The remaining notes are on the crystal's structure and ground state.", "Without a U, the gap in r²SCAN+rVV10 of a compound with moments on an open d shell can be several times too narrow.", "r²SCAN+rVV10 can choose the wrong magnetic order, or give one to a crystal that really has none."], "caution": "Some of these results are doubtful; see the notes after them.", "values": {"sites": {"N1": {"Vzz_1e21_V_per_m2": -5.97, "asymmetry": 0.39, "isotope": "14N", "quadrupole_coupling_size_MHz": 2.95, "highest_NQR_line_MHz": 2.5}, "N2": {"Vzz_1e21_V_per_m2": -6.1, "asymmetry": 0.32, "isotope": "14N", "quadrupole_coupling_size_MHz": 3.02, "highest_NQR_line_MHz": 2.5}, "N3": {"Vzz_1e21_V_per_m2": -9.33, "asymmetry": 0.01, "isotope": "14N", "quadrupole_coupling_size_MHz": 4.61, "highest_NQR_line_MHz": 3.46}, "N4": {"Vzz_1e21_V_per_m2": -6.17, "asymmetry": 0.34, "isotope": "14N", "quadrupole_coupling_size_MHz": 3.05, "highest_NQR_line_MHz": 2.55}, "H1": {"Vzz_1e21_V_per_m2": 2.56, "asymmetry": 0.07, "isotope": "2H", "quadrupole_coupling_size_MHz": 0.177, "highest_NQR_line_MHz": 0.136}, "H2": {"Vzz_1e21_V_per_m2": 2.46, "asymmetry": 0.06, "isotope": "2H", "quadrupole_coupling_size_MHz": 0.17, "highest_NQR_line_MHz": 0.13}, "H3": {"Vzz_1e21_V_per_m2": 3.05, "asymmetry": 0.1, "isotope": "2H", "quadrupole_coupling_size_MHz": 0.211, "highest_NQR_line_MHz": 0.163}, "H4": {"Vzz_1e21_V_per_m2": 3.07, "asymmetry": 0.09, "isotope": "2H", "quadrupole_coupling_size_MHz": 0.212, "highest_NQR_line_MHz": 0.164}, "H5": {"Vzz_1e21_V_per_m2": 3.22, "asymmetry": 0.11, "isotope": "2H", "quadrupole_coupling_size_MHz": 0.222, "highest_NQR_line_MHz": 0.173}, "H6": {"Vzz_1e21_V_per_m2": 2.52, "asymmetry": 0.05, "isotope": "2H", "quadrupole_coupling_size_MHz": 0.174, "highest_NQR_line_MHz": 0.133}, "H7": {"Vzz_1e21_V_per_m2": 2.57, "asymmetry": 0.04, "isotope": "2H", "quadrupole_coupling_size_MHz": 0.177, "highest_NQR_line_MHz": 0.135}, "H8": {"Vzz_1e21_V_per_m2": 2.55, "asymmetry": 0.07, "isotope": "2H", "quadrupole_coupling_size_MHz": 0.176, "highest_NQR_line_MHz": 0.135}, "H9": {"Vzz_1e21_V_per_m2": 2.55, "asymmetry": 0.05, "isotope": "2H", "quadrupole_coupling_size_MHz": 0.176, "highest_NQR_line_MHz": 0.134}, "H10": {"Vzz_1e21_V_per_m2": 2.48, "asymmetry": 0.06, "isotope": "2H", "quadrupole_coupling_size_MHz": 0.172, "highest_NQR_line_MHz": 0.131}, "H11": {"Vzz_1e21_V_per_m2": 3.37, "asymmetry": 0.1, "isotope": "2H", "quadrupole_coupling_size_MHz": 0.233, "highest_NQR_line_MHz": 0.18}, "H12": {"Vzz_1e21_V_per_m2": 2.58, "asymmetry": 0.05, "isotope": "2H", "quadrupole_coupling_size_MHz": 0.178, "highest_NQR_line_MHz": 0.136}, "H13": {"Vzz_1e21_V_per_m2": 2.57, "asymmetry": 0.06, "isotope": "2H", "quadrupole_coupling_size_MHz": 0.178, "highest_NQR_line_MHz": 0.136}, "H14": {"Vzz_1e21_V_per_m2": 2.42, "asymmetry": 0.05, "isotope": "2H", "quadrupole_coupling_size_MHz": 0.167, "highest_NQR_line_MHz": 0.128}, "H15": {"Vzz_1e21_V_per_m2": 2.55, "asymmetry": 0.06, "isotope": "2H", "quadrupole_coupling_size_MHz": 0.176, "highest_NQR_line_MHz": 0.135}, "H16": {"Vzz_1e21_V_per_m2": 3.1, "asymmetry": 0.1, "isotope": "2H", "quadrupole_coupling_size_MHz": 0.214, "highest_NQR_line_MHz": 0.166}, "H17": {"Vzz_1e21_V_per_m2": 2.6, "asymmetry": 0.07, "isotope": "2H", "quadrupole_coupling_size_MHz": 0.179, "highest_NQR_line_MHz": 0.138}, "H18": {"Vzz_1e21_V_per_m2": 3.13, "asymmetry": 0.1, "isotope": "2H", "quadrupole_coupling_size_MHz": 0.216, "highest_NQR_line_MHz": 0.168}, "Hg": {"Vzz_1e21_V_per_m2": 22.7, "asymmetry": 0.57, "Vzz_axis": "at 85° to its shortest bond (to Se)", "isotope": "201Hg", "quadrupole_coupling_size_MHz": 212, "highest_NQR_line_MHz": 112}, "Co": {"Vzz_1e21_V_per_m2": -4.81, "asymmetry": 0.24, "isotope": "59Co", "quadrupole_coupling_size_MHz": 48.8, "highest_NQR_line_MHz": 10.4}, "Sb1": {"Vzz_1e21_V_per_m2": -23.6, "asymmetry": 0.13, "isotope": "121Sb", "quadrupole_coupling_size_MHz": 310, "highest_NQR_line_MHz": 92.7}, "Sb2": {"Vzz_1e21_V_per_m2": -17.6, "asymmetry": 0.76, "isotope": "121Sb", "quadrupole_coupling_size_MHz": 231, "highest_NQR_line_MHz": 63.7}, "C1": {"Vzz_1e21_V_per_m2": 2.64, "asymmetry": 0.21}, "C2": {"Vzz_1e21_V_per_m2": 2.46, "asymmetry": 0.29}, "C3": {"Vzz_1e21_V_per_m2": 2.54, "asymmetry": 0.23}, "C4": {"Vzz_1e21_V_per_m2": 2.89, "asymmetry": 0.25}, "C5": {"Vzz_1e21_V_per_m2": 2.55, "asymmetry": 0.3}, "C6": {"Vzz_1e21_V_per_m2": 2.77, "asymmetry": 0.21}, "Se1": {"Vzz_1e21_V_per_m2": 21.7, "asymmetry": 0.58}, "Se2": {"Vzz_1e21_V_per_m2": -33.5, "asymmetry": 0.4}, "Se3": {"Vzz_1e21_V_per_m2": 22.1, "asymmetry": 0.5}, "Se4": {"Vzz_1e21_V_per_m2": -27.7, "asymmetry": 0.77}, "Se5": {"Vzz_1e21_V_per_m2": -27.7, "asymmetry": 0.82}}}, "structure": {"cell": {"a": 7.467, "b": 10.552, "c": 12.591, "alpha": 69.29, "beta": 79.85, "gamma": 88.17}, "sites": [["N", "2i", 0.0136, 0.2607, 0.275], ["N", "2i", 0.1674, 0.961, 0.2373], ["N", "2i", 0.2133, 0.2252, 0.08], ["N", "2i", 0.4772, 0.2267, 0.209], ["H", "2i", -0.0052, 0.1143, 0.0689], ["H", "2i", 0.0373, 0.3655, 0.9848], ["H", "2i", 0.0312, 0.9353, 0.2649], ["H", "2i", 0.0589, 0.3457, 0.2852], ["H", "2i", 0.0838, 0.7842, 0.654], ["H", "2i", 0.1541, 0.6125, 0.8378], ["H", "2i", 0.1462, 0.7846, 0.8275], ["H", "2i", 0.1648, 0.4267, 0.064], ["H", "2i", 0.1567, 0.9017, 0.0931], ["H", "2i", 0.1799, 0.1412, 0.9535], ["H", "2i", 0.2358, 0.8805, 0.2823], ["H", "2i", 0.362, 0.9805, 0.0917], ["H", "2i", 0.3633, 0.6465, 0.9505], ["H", "2i", 0.4018, 0.3456, 0.9326], ["H", "2i", 0.4313, 0.4192, 0.0989], ["H", "2i", 0.435, 0.8506, 0.7888], ["H", "2i", 0.4736, 0.1836, 0.0092], ["H", "2i", 0.4857, 0.7271, 0.7387], ["Hg", "2i", 0.159, 0.3328, 0.7196], ["Co", "2i", 0.2243, 0.1309, 0.2733], ["Sb", "2i", 0.2982, 0.5736, 0.378], ["Sb", "2i", 0.4287, 0.1719, 0.5326], ["C", "2i", 0.0647, 0.6983, 0.8313], ["C", "2i", 0.0894, 0.3384, 0.0662], ["C", "2i", 0.1434, 0.1186, 0.0469], ["C", "2i", 0.2138, 0.983, 0.113], ["C", "2i", 0.3999, 0.2708, 0.0197], ["C", "2i", 0.4944, 0.3273, 0.0911], ["Se", "2i", 0.1258, 0.342, 0.4959], ["Se", "2i", 0.1644, 0.6145, 0.1924], ["Se", "2i", 0.2542, 0.003, 0.4756], ["Se", "2i", 0.3192, 0.0885, 0.7537], ["Se", "2i", 0.4028, 0.5263, 0.6858]], "relaxed_in": "r²SCAN+rVV10", "starting_structure": "a measured one from the Crystallography Open Database"}, "ground_state": {"method": "r²SCAN+rVV10", "program": "dft", "energy_above_hull_meV_per_atom": 71, "magnetic_order": "antiferromagnetic"}, "notes_on_the_results": {"notes": ["Where the asymmetry is near 1, Vzz's sign and axis say little."]}, "run_times": {"this_property": ["r²SCAN+rVV10 single point with electric field gradients (74 atoms, 48 k-points, spin-polarised): 9.1 min on 16 vCPUs (Intel Xeon)."]}}